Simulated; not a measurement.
{"formula": "Sc2Mo3Ge4", "space_group": "Pnma", "property": "surface energy and work function", "of": {"face": "(0 0 1)", "termination": "half a plane of Mo, with 2 Ge at 0.27 Å, Ge at 0.82 Å, Mo2Ge at 1.05 Å, 2 Sc at 1.18 Å, 2 Sc at 2.23 Å, Mo2Ge at 2.36 Å, Ge at 2.59 Å, 2 Ge at 3.14 Å, 2 Mo at 3.43 Å and 2 Ge at 3.72 Å beneath it as cut"}, "method": {"name": "r²SCAN on a slab", "program": "dft", "known_error": "In our r²SCAN tests, work functions were 0.2 eV too low on average and up to 0.7 (37 faces of 16 crystals), and five elements' mean surface energies within 21% of measurement; compounds' are untested."}, "notes": ["The surface stress is rough: in our test on one face of a metal, it went from 0.8 to 1.9 N/m with the mesh and the thickness.", "The cut leaves half of one plane on each side, and a face that ends in a whole plane can have very different values.", "The slab is bare and stoichiometric. A learned potential (PET-OMat) chose its cut and starting positions, from which r²SCAN relaxed it. A reconstruction may have been missed, and no other thickness was tried."], "structure": {"cell": {"a": 6.688, "b": 12.852, "c": 6.897}, "sites": [["Sc", "8d", 0.0105, 0.0905, 0.1734], ["Mo", "4c", 0.1634, 0.25, 0.5029], ["Mo", "8d", 0.1702, 0.6256, 0.343], ["Ge", "4c", 0.0292, 0.25, 0.8779], ["Ge", "4c", 0.3072, 0.25, 0.1524], ["Ge", "8d", 0.1757, 0.0456, 0.5418]], "relaxed_in": "r²SCAN", "starting_structure": "a calculated one from the Materials Project", "slab": {"atoms": 72, "thickness_A": 13.8, "surface_cell": {"a": 6.69, "b": 12.85, "gamma": 90.0}}}, "values": {"surface_energy_J_per_m2": 1.93, "work_function_eV": 4.28, "tensile_surface_stress_averaged_over_directions_N_per_m": 1.7, "outer_atoms_move_out_from_slab_middle_A": {"Mo": -0.39}}, "ground_state": {"method": "r²SCAN", "program": "dft", "energy_above_hull_meV_per_atom": 0, "magnetic_order": "none"}, "notes_on_the_results": {"notes": ["The cut breaks 14.0 Mo–Ge (2.59 to 2.67 Å), 14.0 Sc–Ge (2.75 to 2.89 Å), 14.0 Sc–Mo (3.16 to 3.33 Å), 4.7 Ge–Ge (2.65 to 2.69 Å) and 2.3 Sc–Sc (3.34 Å) bonds per nm², for the two new faces together.", "Another cut of this face gives 1.93 J/m²."]}, "run_times": {"this_property": ["The learned potential PET-OMat, first guess at the structure, which DFT may not use (36 atoms): 10 s on 4 vCPUs (Intel Xeon).", "The learned potential PET-OMat, screening and relaxations of candidate slabs, 4 runs (at most 112 atoms): from 43 s (1 face) to 3.0 min (12 faces) on 16 vCPUs, summing to 5.4 min.", "r²SCAN relaxation in a fixed cell, 4 runs (cell with vacuum): from 44 s (36 atoms, 36 k-points, 5 steps) to 3.6 min (72 atoms, 18 k-points, 6 steps) on 16 vCPUs, summing to 7.5 min.", "r²SCAN single point, 7 runs: from 36 s (36 atoms, 72 k-points, cell with vacuum) to 4.0 min (72 atoms, 40 k-points, cell with vacuum) on 16 vCPUs, summing to 15 min.", "Together these used 7.3 vCPU-hours.", "These runs were for 4 cuts of its faces together."]}}